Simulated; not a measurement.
{"formula": "BaLa2In2S7", "space_group": "Pbam", "property": "relaxed structure and ground state", "method": {"name": "optB86b-vdW", "program": "VASP 6.6.1", "in_general": "The crystal is relaxed with density functional theory in VASP, a plane-wave PAW code, using optB86b-vdW, a nonlocal van der Waals functional, with spin. DFT starts from a learned potential's guess (PET-MAD or PET-OMat) where that lies near the starting structure, and from the starting structure too where the guess goes far. A few collinear magnetic orders are tried wherever a moment survives, and the relaxation keeps the starting symmetry unless such an order lowers it. All this is at 0 K, for perfectly ordered crystals, without zero-point energy, spin–orbit coupling or a Hubbard U. VASP gives the energies, forces and stresses, and our own optimiser moves the atoms and the cell, with the stress corrected for the finite cutoff."}, "structure": {"cell": {"a": 11.575, "b": 12.372, "c": 4.068}, "sites": [["Ba", "2a", 0, 0, 0], ["La", "4g", 0.1204, 0.3556, 0], ["In", "4h", 0.2093, 0.6226, 0.5], ["S", "2d", 0, 0.5, 0.5], ["S", "4g", 0.139, 0.719, 0], ["S", "4h", 0.0823, 0.1945, 0.5], ["S", "4h", 0.2117, 0.9357, 0.5]], "relaxed_in": "optB86b-vdW", "starting_structure": "a calculated one from the Open Quantum Materials Database", "before_relaxation": {"space_group": "Pbam", "cell": {"a": 11.69, "b": 12.489, "c": 4.09}, "sites": [["Ba", "2a", 0, 0, 0], ["La", "4g", 0.1188, 0.3562, 0], ["In", "4h", 0.2098, 0.622, 0.5], ["S", "2d", 0, 0.5, 0.5], ["S", "4g", 0.1402, 0.7166, 0], ["S", "4h", 0.0841, 0.1959, 0.5], ["S", "4h", 0.2139, 0.9366, 0.5]]}}, "values": {"volume_Å3_per_atom": 24.27, "density_g_per_cm3": 4.95, "formation_energy_eV_per_atom": -1.663, "band_gap_eV": 1.2, "least_direct_gap_eV": 1.2, "magnetic_order": "none"}, "notes_on_the_results": {"notes": ["Relaxed BaLa₂In₂S₇: space group Pbam, 24 atoms in the primitive cell, 24.27 Å³ per atom, 4.95 g/cm³", "Neighbours: Ba has 10 S (4 at 3.28, 4 at 3.29 and 2 at 3.83 Å). La has 8 S at 2.88 to 3.26 Å. In has 5 S (3 at 2.49, 1 at 2.57 and 1 at 2.86 Å). S1 has 2 In at 2.86 Å and 4 La at 3.04 Å. S2 has 2 In at 2.49 Å (109° apart), 2 La at 3.14 and 3.26 Å and 1 Ba at 3.83 Å. S3 and S4 have 1 In at 2.49 to 2.57 Å, 2 La at 2.88 to 2.98 Å and 2 Ba at 3.28 to 3.29 Å.", "Formation energy: −1.663 eV per atom, from bcc Ba (space group Im-3m), double hcp La (space group P6_3/mmc), tetragonal In (space group I4/mmm) and orthorhombic S₈ (space group Fddd).", "Magnetism: no moments survive from a start with parallel spins.", "Band gap (optB86b-vdW): 1.20 eV, direct, at Γ."]}, "run_times": {"this_calculation": ["The learned potential PET-MAD, first guess at the structure, which DFT may not use (24 atoms): 12 s on 4 vCPUs (AMD EPYC).", "VASP, optB86b-vdW single point, 2 runs (24 atoms): 6.8 min (40 k-points) and 10 min (12 k-points, spin-polarised, light settings) on 32 vCPUs (AMD EPYC).", "The learned potential PET-OMat, finite-difference Hessian to precondition DFT's relaxation (24 atoms): 9 s on 4 vCPUs (Intel Xeon).", "VASP, optB86b-vdW relaxation (24 atoms, 12 k-points, 4 steps): 6.3 min on 32 vCPUs (AMD EPYC).", "VASP, optB86b-vdW single point with band energies (24 atoms, 20 k-points, bands at 58 k-points): 16 min on 32 vCPUs (AMD EPYC).", "Together these used 21 vCPU-hours."]}}